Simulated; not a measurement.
{"formula": "AlSiSe3", "space_group": "P-31m", "property": "point defect", "of": {"defect": "Cl on Se's site"}, "method": {"name": "r²SCAN+rVV10 supercell at one k-point, searched from several starting structures in PBEsol, corrected for its size, and set against HSE06's band edges", "program": "VASP 6.6.1, with our DFT code for the band edges and the permittivity, and pydefect 0.10.1 for the correction"}, "notes": ["Charges from +1 to −3 were calculated, in a supercell of 60 atoms whose images lie 10.9 Å apart. There, at one mean-value k-point, away from Γ, VASP relaxed 19 defect structures with PBEsol, and then, with r²SCAN+rVV10, the best at each charge that the defect held. A relaxation stops, often at its first step in the second functional, once it is predicted to gain under 4 meV more in the first or 8 meV in the second, and that gain is counted. One that runs out of steps may have up to 50 meV left. The size correction (after Kumagai and Oba) uses a static permittivity of 5.2 to 13.8 by axis.", "Only the nearest neighbours are listed, so longer bonds may be left out.", "The remaining notes are on the crystal's structure and ground state.", "The gap in r²SCAN+rVV10 is typically 20 to 30% too narrow, by our tests."], "caution": "Some of these results are doubtful; see the notes after them.", "values": {"stable_charges": null, "transition_levels": null, "formation_energy_with_fermi_level_at_valence_band_top_eV": null, "formation_energy_with_fermi_level_in_mid_gap_eV": null}, "structure": {"cell": {"a": 6.278, "c": 6.681}, "sites": [["Al", "2c", "1/3", "2/3", 0], ["Si", "2e", 0, 0, 0.1672], ["Se", "6k", 0.3541, 0, 0.2447]], "relaxed_in": "r²SCAN+rVV10", "starting_structure": "a calculated one, made by putting other elements into a structure from the Materials Project or the Crystallography Open Database and relaxing it with the learned potential PET-OMat"}, "ground_state": {"method": "r²SCAN+rVV10", "program": "our DFT code", "energy_above_hull_meV_per_atom": 1, "magnetic_order": "none"}, "notes_on_the_results": {"notes": ["The band edges are HSE06's, by our DFT code, 2.5 eV apart. Aligned by the mean electrostatic potential, HSE06's valence-band top lies 0.29 eV below r²SCAN+rVV10's, and its conduction-band bottom 0.12 eV above r²SCAN+rVV10's, whose gap is 2.10 eV with the supercell's settings. Unless it is said below, a deep level stays put while those edges move, so its depth changes by that edge's shift.", "The defect's levels aren't settled, since at a charge of −3 the whole cell rearranged. Started from the same rearrangement, the perfect supercell gains nothing that matters in PBEsol, so the rearrangement is the defect's own, and reaches too far for this cell.", "The study goes on without counting those runs of the defect, so none of the numbers below is settled. That leaves no calculated state at a charge of −3, though one there may be stable. It may lie far lower, so any formation energy below may be far too high, and any charge beyond those that were calculated is a guess. As the Fermi level rises through the gap, the defect's charge goes from +1 to −1. (+1/−1) lies 1.74 eV above the valence-band top and 0.77 eV below the conduction-band bottom. It takes more than one electron at once (negative U), and there the charge 0 lies 0.55 eV higher. A missing state could only deepen the donor level.", "At a charge of +1, it has 1 Si at 2.10 Å, where Se had 1 Si at 2.28 Å and 2 Al at 2.61 Å (of which 2 Al are now 3.23 to 3.31 Å away), and lies 0.5 Å off the site. At a charge of −1, it has 2 Al at 2.44 Å and 1 Si at 2.84 Å, where Se had 1 Si at 2.28 Å and 2 Al at 2.61 Å, and lies 0.4 Å off the site, and 2 Si atoms have moved 0.9 to 1.0 Å off their sites.", "Formation energy, not settled: 1.00 eV with the Fermi level in mid-gap (−0.26 eV at the valence-band top and 0.72 eV at the conduction-band bottom), under the conditions of growth that favour the defect most, with chemical potentials, counted from the elements at 0 K, of −2.02 eV for Cl and −0.76 eV for Se, in equilibrium with elemental Si, solid SiSe₂ (structure by analogy), solid Al₂Se₃ (structure by analogy) and solid AlCl₃ from the Materials Project. Where the energy is below zero, the defect would form until it had moved the Fermi level. These energies put the crystal 1 meV per atom above its competing phases of other formulas, which is within the functional's error, so it is taken as level with them, which narrows the chemical potentials' range or fixes them.", "At a charge of −3 at least one starting structure didn't settle, or rearranged the whole cell, and is left out.", "These further numbers aren't settled. A state at a charge of −3 isn't counted, since the whole cell rearranged. If it is counted, then by r²SCAN+rVV10's own states, at +1, 0, −1, −2 and −3, (−1/−3) lies 0.30 eV below the conduction-band bottom."], "on_the_method": {"known_error": "Twenty donors' levels were 0.15 eV from measured ones on average, but the seven deeper than 0.1 eV were 0.4 off and the worst 1.4; formation energies were 0.5 eV off for Schottky and Frenkel pairs, nearly all in halides, and a like calculation of neutral oxygen vacancies was 0.8 eV off."}}, "run_times": {"this_property": ["Our DFT code, r²SCAN single point, 2 runs (10 atoms): 6 s (4×4×4 k-mesh) and 8 s (192 k-points) on 4 vCPUs.", "Our DFT code, r²SCAN single point with band energies, 3 runs (10 atoms, 4×4×4 k-mesh): from 7 s (bands at 36 k-points) to 23 s (bands at 54 k-points) on 4 vCPUs, summing to 46 s.", "Our DFT code, HSE06 single point with band energies (10 atoms, 4×4×4 k-mesh, bands at 3 k-points): 48 s on 16 vCPUs (AMD EPYC).", "Our DFT code, r²SCAN single point with band energies (10 atoms, 96 k-points, bands at 4 k-points): 12 s on 4 vCPUs (Intel Xeon).", "Our DFT code, r²SCAN DFPT Γ-point phonons, permittivity and Born charges with their ground state (10 atoms, 81 k-points, 375-point k-mesh for the density and further k-points of its own for the field's response): 44 s on 16 vCPUs (AMD EPYC).", "pydefect, finite-size charge corrections, 20 runs: 2 to 3 s each on 4 vCPUs, summing to 42 s.", "Its runs, timed or not, include those on the perfect crystal, and any on an element, but not those behind its hull of competing phases."]}}